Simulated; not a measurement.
{"formula": "C2H9N2O5PTi", "space_group": "P2_1/c", "property": "spin–orbit splittings at the band edges", "method": {"name": "r²SCAN with spin–orbit coupling", "program": "dft", "known_error": "In our tests on 11 semiconductors with no atom heavier than tellurium, r²SCAN's split-off energies were typically 5% under the measured ones (in Carrier and Wei, arXiv:cond-mat/0403409), while its gaps are usually too narrow, and its spin splittings have had only one test against measurement (Sakano et al., arXiv:1205.3005)."}, "notes": ["The bands, and so the gap, were made self-consistent with spin–orbit coupling, with no atom moved.", "The crystal has an inversion, which with time reversal keeps every level twofold, so no band's spins are split.", "Coordinates of k are in the reciprocal axes of the conventional cell.", "The remaining notes are on the crystal's structure and ground state.", "In our tests on oxides, the gap in r²SCAN with a U missed measured ones by 0.5 eV on average, and was about as often too wide as too narrow."], "values": {"r²SCAN_gap_without_the_coupling_eV": 3.73, "r²SCAN_gap_with_the_coupling_eV": 3.73, "valence_top_at": "zone-boundary point k = (0.5, 0, 0)", "conduction_bottom_at": "near k = (0.21, 0, 0.17)", "valence_spin_splitting_meV": 0, "valence_spin_splitting_coefficient_α_eV_Å": 0, "conduction_spin_splitting_meV": 0, "conduction_spin_splitting_coefficient_α_eV_Å": 0}, "structure": {"cell": {"a": 9.211, "b": 7.218, "c": 9.914, "beta": 100.44}, "sites": [["N", "4e", 0.0058, 0.2158, 0.1212], ["N", "4e", 0.3507, 0.5959, 0.0733], ["H", "4e", 0.0382, 0.5824, 0.3706], ["H", "4e", 0.0699, 0.2549, 0.2144], ["H", "4e", 0.0687, 0.2074, 0.0453], ["H", "4e", 0.0732, 0.5098, 0.9028], ["H", "4e", 0.1482, 0.6325, 0.1358], ["H", "4e", 0.1901, 0.6671, 0.8381], ["H", "4e", 0.2232, 0.6667, 0.5748], ["H", "4e", 0.3387, 0.044, 0.5621], ["H", "4e", 0.3998, 0.6369, -0.0065], ["Ti", "4e", 0.4891, 0.137, 0.2323], ["C", "4e", 0.118, 0.6503, 0.9133], ["C", "4e", 0.2059, 0.6852, 0.0565], ["P", "4e", 0.289, 0.1319, 0.9135], ["O", "4e", 0.1201, 0.1251, 0.8731], ["O", "4e", 0.328, 0.1511, 0.0708], ["O", "4e", 0.3442, 0.1943, 0.3489], ["O", "4e", 0.3582, 0.5463, 0.3686], ["O", "4e", 0.4501, 0.6324, 0.7709]], "relaxed_in": "r²SCAN+U+rVV10 (U = 1.4 eV on Ti)", "starting_structure": "a measured one from the Crystallography Open Database"}, "ground_state": {"method": "r²SCAN+U+rVV10", "program": "dft", "energy_above_hull_meV_per_atom": 38, "magnetic_order": "none"}, "notes_on_the_results": {"notes": ["Without the coupling, neither edge is a threefold level that lies clear of the other bands, so no split-off energy is given."]}, "run_times": {"this_property": ["r²SCAN single point, 2 runs (80 atoms): 10 s (18 k-points) and 29 s (60 k-points) on 16 vCPUs (Intel Xeon).", "r²SCAN single point with band energies, 3 runs (80 atoms, 18 k-points): from 21 s (bands at 29 k-points) to 63 s (bands at 70 k-points) on 16 vCPUs (Intel Xeon), summing to 1.8 min.", "r²SCAN+SOC single point with band energies (80 atoms, 18 k-points, with a search for the band edges over many further k-points): 51 s on 16 vCPUs (Intel Xeon).", "Together these used 53 vCPU-minutes."]}}